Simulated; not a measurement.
{"subject": "Segregation of Au to the coincidence interface of Mo(110) with TiN(001)", "series": ["Guests at the coincidence interface of Mo(110) with TiN(001), in which the guest changes", "Au at the interfaces of Mo (bcc), in which the other material or the faces that meet changes"], "method": "Plane-wave PAW r²SCAN, at a cutoff of 510 eV, with no spin–orbit coupling, zero-point energy or entropy. The periodic cell has 150 sites and one guest for every 0.84 nm² of the interface, 8.2 Å from its images. Its size is fixed, and its second interface, whose atoms are held, is 13.4 Å away across the Mo. The learned potential PET-MAD proposed forms at the interface from 26 starts. r²SCAN relaxed 7 of those forms, mostly the likeliest to be lowest. The perfect crystal, in a cell of 128 sites, was searched likewise. The starts had the guest both on sites and in holes, and an atom that it replaces goes to the perfect crystal. A guest beside a vacancy wasn't tried, and a large one may lie lower there. Nor was it tried on the sites of the TiN or inside that, where it may lie lower. Relaxations ran to 0.015 eV/Å, looser than the program's default, on 5 k-points with a Gaussian smearing of 0.25 eV. Each energy is a single point on 30 k-points, at a smearing of 0.15 eV, with a search for lower electronic states, extrapolated to no smearing. In those the program solves a few k-points and interpolates to the rest, which isn't its default, and the search's trials take a coarser mesh. The other cells' meshes are about as dense. The other methods are such single points on r²SCAN's lowest structures, scaled to their own volume of Mo: PBEsol (480 eV, lengths × 0.9932) and RPBE (480 eV, lengths × 1.008). Neighbours are an element's atoms up to 1.25 times as far as its nearest. A segregation energy is a form's energy less that of the guest's lowest form in the perfect crystal, so a negative one means that the interface binds it. Whether the guest would dissolve or precipitate isn't tested.", "known_errors": "In our tests on 6 cases at interfaces, twice the area moved the lowest segregation energy by 0.04 eV on average (8% of the mean size, and at most 0.11 eV), and the change in the work of separation by 0.07 eV on average (8% of the mean size, and at most 0.18 eV). Harder searches on other potentials found a form over 0.05 eV lower, in the bulk or at the interface, in none of 20 random cases, and on the faces in 4 of 20. None of those tests had a compound wire or SiO2. ", "lab_check": "Too few measurements could be compared to pass or fail our segregation energies at interfaces. Against the only one, a loosely measured enthalpy at Al's interface with Al₂O₃, r²SCAN bound the guest too weakly, by 57% of the measured size.", "clean_interface": {"method": "r²SCAN", "surface_cells_of_wire_and_partner": [12, 10], "angle_between_their_shortest_lattice_vectors_deg": 26.2, "wire_strain_percent": 0, "partner_principal_strains_percent": [-1.9, -4.1], "wire_thickness_A": 13.4, "partner_thickness_A": 8.8, "wire_atoms_in_a_full_layer": 12, "wire_atoms_added_at_the_interface": -2, "wires_outer_layers": [{"atoms": 10, "spacing_from_the_partners_first_layer_A": 2.15}], "pairs_across_the_interface": {"Mo-N": {"shortest_A": 2.19, "within_2.7_A": {"pairs_per_nm2": 11.9, "mean_A": 2.21}}, "Mo-Ti": {"shortest_A": 2.7, "within_3.77_A": {"pairs_per_nm2": 47.5, "mean_A": 2.96}}}, "parted_face": "The faces keep the interface's own arrangement or number of atoms, so they aren't both perfect.", "work_of_adhesion_against_a_perfect_face_J_m2": 2.2, "work_of_parting_one_layer_within_the_wire_J_m2": 5.0, "found_by": "learned potentials' searches over translations and the number of the wire's atoms, with the lowest forms relaxed in r²SCAN. The orientation and termination were chosen, and the interface was kept sharp."}, "in_the_perfect_crystal": [{"form": "in place of Mo", "r²SCAN": {"site_without_the_guest": {"neighbours": "14 Mo at a mean 2.91 Å", "Voronoi_volume_A3": 15.6}, "guest_to_neighbours_A": {"Mo": [2.8, 2.8, 2.8, 2.8, 2.8, 2.8, 2.8, 2.8, 3.11, 3.11, 3.11, 3.11, 3.11, 3.11]}, "guest_Voronoi_volume_A3": 16.3, "largest_move_of_the_host_A": 0.07, "guest_Bader_charge_e": -1.15}}], "at_the_interface": [{"form": "in place of Mo, 1.1 Å from the plane", "such_places_per_nm2": 2.37, "r²SCAN": {"site_without_the_guest": {"neighbours": "1 N at a mean 2.19 Å, 7 Mo at a mean 2.89 Å and 4 Ti at a mean 2.94 Å", "Voronoi_volume_A3": 16.6}, "guest_to_neighbours_A": {"N": [2.29], "Mo": [2.64, 2.84, 2.87, 2.89, 3.06, 3.07, 3.19], "Ti": [2.85, 2.86, 3.06, 3.08]}, "guest_Voronoi_volume_A3": 17.7, "largest_move_of_the_host_A": 0.14, "guest_Bader_charge_e": -0.96, "segregation_energy_eV": -1.13}}, {"form": "in place of Mo, 1.1 Å from the plane (the roomiest site)", "such_places_per_nm2": 2.37, "r²SCAN": {"site_without_the_guest": {"Voronoi_volume_A3": 17.2}, "guest_to_neighbours_A": {"N": [2.31], "Mo": [2.74, 2.74, 2.85, 2.91, 3.12, 3.14, 3.23], "Ti": [2.85, 2.88, 3.02, 3.16]}, "guest_Voronoi_volume_A3": 18.1, "largest_move_of_the_host_A": 0.12, "guest_Bader_charge_e": -0.93, "segregation_energy_eV": -0.95}}, {"form": "in place of Mo, 1.0 Å from the plane", "such_places_per_nm2": 2.37, "r²SCAN": {"site_without_the_guest": {"neighbours": "1 N at a mean 2.22 Å, 7 Mo at a mean 2.87 Å and 4 Ti at a mean 2.95 Å", "Voronoi_volume_A3": 16.0}, "guest_off_that_site_A": 0.35, "guest_to_neighbours_A": {"Mo": [2.57, 2.76, 2.87, 2.9, 3.02, 3.08, 3.09, 3.14, 3.14], "N": [2.59], "Ti": [2.71, 2.97, 3.24]}, "guest_Voronoi_volume_A3": 17.0, "largest_move_of_the_host_A": 0.2, "guest_Bader_charge_e": -1.03, "segregation_energy_eV": -0.83}}, {"form": "in place of Mo, 1.0 Å from the plane", "such_places_per_nm2": 2.37, "r²SCAN": {"site_without_the_guest": {"neighbours": "1 N at a mean 2.20 Å, 6 Mo at a mean 2.77 Å and 4 Ti at a mean 2.95 Å", "Voronoi_volume_A3": 15.9}, "guest_to_neighbours_A": {"N": [2.32], "Mo": [2.59, 2.85, 2.86, 2.95, 3.02, 3.07, 3.11], "Ti": [2.84, 2.85, 3.04, 3.06]}, "guest_Voronoi_volume_A3": 17.5, "largest_move_of_the_host_A": 0.53, "guest_Bader_charge_e": -0.99, "segregation_energy_eV": -0.81}}, {"form": "in place of Mo, 1.1 Å from the plane", "such_places_per_nm2": 2.37, "r²SCAN": {"site_without_the_guest": {"neighbours": "1 N at a mean 2.23 Å, 7 Mo at a mean 2.92 Å and 4 Ti at a mean 2.98 Å", "Voronoi_volume_A3": 16.9}, "guest_to_neighbours_A": {"N": [2.44], "Mo": [2.64, 2.8, 2.94, 2.96, 3.08, 3.11, 3.16, 3.22], "Ti": [2.82, 2.88, 3.23, 3.35]}, "guest_Voronoi_volume_A3": 18.0, "largest_move_of_the_host_A": 0.13, "guest_Bader_charge_e": -0.92, "segregation_energy_eV": -0.79}}, {"form": "interstitial, 1.6 Å from the plane", "such_places_per_nm2": 1.19, "r²SCAN": {"nearest_site_of_the_clean_cell_A": 2.12, "guest_to_neighbours_A": {"Mo": [2.59, 2.6, 2.63, 2.63, 2.67, 2.67, 2.82, 2.82], "Ti": [2.61], "N": [3.31, 3.31, 3.34, 3.34]}, "guest_Voronoi_volume_A3": 15.2, "largest_move_of_the_host_A": 0.53, "guest_Bader_charge_e": -1.38, "segregation_energy_eV": -0.65}}, {"form": "in place of Mo, 3.3 Å from the plane (the tightest site)", "such_places_per_nm2": 2.37, "r²SCAN": {"site_without_the_guest": {"neighbours": "12 Mo at a mean 2.86 Å", "Voronoi_volume_A3": 15.7}, "guest_to_neighbours_A": {"Mo": [2.65, 2.68, 2.72, 2.73, 2.76, 2.81, 2.85, 2.96, 3.02, 3.06, 3.07, 3.08]}, "guest_Voronoi_volume_A3": 16.3, "largest_move_of_the_host_A": 0.2, "guest_Bader_charge_e": -1.22, "segregation_energy_eV": -0.45}}], "lowest_form": {"segregation_energy_eV": {"r²SCAN": -1.13, "PBEsol": -1.1, "RPBE": -1.13}, "agreement": "The methods agree on the sign. In r²SCAN, PBEsol and RPBE the interface binds the guest. They span 0.03 eV, or 3% of the largest."}, "cohesion": {"method": "The cell is parted between its two materials by 13 Å of vacuum, with a dipole correction, and relaxed. The change in the work of separation is the guest's energy on the faces less that in its lowest form at the interface (Rice and Wang's measure), so a positive one strengthens it and a negative one embrittles it. This is ideal brittle parting, with no plasticity, and it matters only as far as the guest gathers there. r²SCAN relaxed 6 of the potential's forms on the faces. Some places that would also draw an added Mo atom out of the perfect crystal aren't counted for an added guest. The two materials stay joined at the cell's second interface.", "lab_check": "This sort missed its lab check, of the sign of a guest's effect on adhesion. With the guest in the lowest form that counted on either face, r²SCAN (in some cases r²SCAN+rVV10) had the right sign in 12 of 13 cases where it lowers a measured adhesion, and in 6 of 11 where it raises one (3 of 11 before we found values on oxides' faces unsound, and stopped counting them). With the guest kept on the wire's face those were 9 of 13 and 9 of 11. Most of the measurements are loose, and a bare face can be far more reactive than a real one.", "doubts": ["Some of these results are doubtful; see the notes after them."], "with_the_guest_on_the_face_of_the_wire": {"form": "in place of Mo, in the outermost plane of the face of Mo", "r²SCAN": {"site_without_the_guest": {"neighbours": "8 Mo at a mean 2.80 Å"}, "guest_to_neighbours_A": {"Mo": [2.72, 2.77, 2.83, 2.85, 2.87, 2.98, 3.09, 3.19]}, "largest_move_of_the_host_A": 0.13, "guest_Bader_charge_e": -0.98, "change_in_work_function_eV": 0.04, "segregation_energy_eV": -2.46}, "change_in_work_of_separation_eV_per_guest": {"r²SCAN": -1.33, "PBEsol": -1.2, "RPBE": -1.27}, "at_this_coverage": {"r²SCAN": {"J_m2": -0.25, "percent_of_the_clean_work": -8.5}}, "agreement": "The methods agree on the sign. In r²SCAN, PBEsol and RPBE it lowers the work of separation of the interface. They span 0.13 eV, or 10% of the largest."}, "with_the_guest_on_the_face_of_the_other_material": {"form": "added, 2.6 Å beyond the outermost plane of the face of TiN", "r²SCAN": {"guest_to_neighbours_A": {"Ti": [2.52], "N": [3.34, 3.34, 3.34, 3.38]}, "largest_move_of_the_host_A": 0.26, "guest_Bader_charge_e": -0.6, "change_in_work_function_eV": 1.0, "segregation_energy_eV": -0.49}, "change_in_work_of_separation_eV_per_guest": {"r²SCAN": 0.63, "PBEsol": 1.1, "RPBE": 0.3}, "at_this_coverage": {"r²SCAN": {"J_m2": 0.12, "percent_of_the_clean_work": 4.0}}, "agreement": "The methods agree on the sign. In r²SCAN, PBEsol and RPBE it raises the work of this parting, which isn't the easiest. They span 0.80 eV, or 73% of the largest."}, "notes_on_the_results": {"doubts": ["So its faces are metastable, and the value of a guest that disturbs them is unsure by up to about 1.6 eV."]}}, "structure": {"about": "The lowest form at the interface, relaxed in r²SCAN, in Å, from the guest outwards. The interface is normal to z.", "cell": [[8.186, 0.0, 0.0], [1.819, 10.29, 0.0], [0.0, 0.0, 22.202]], "atoms": "Au 0.00 0.00 0.00; N -0.13 -0.07 2.29; Mo -1.14 0.74 -2.27; Mo 1.65 0.68 -2.20; Ti 1.89 -0.08 2.12; Ti -0.19 1.98 2.05; Mo -1.89 -2.15 0.09; Mo -0.18 -1.91 -2.16; Ti -2.18 -0.08 2.14; Mo 1.74 -2.52 0.04; Mo 2.19 2.15 -0.10; Ti -0.09 -2.12 2.23; Mo -2.56 1.91 -0.05; N 1.86 1.98 2.10; N 1.93 -2.13 2.21; N -2.25 1.97 2.13; N -2.14 -2.11 2.25; Mo 3.86 -0.45 -0.01; Mo 2.60 -1.84 -2.23; Mo 0.78 3.35 -2.15; Mo -0.55 4.04 0.02; Mo -2.96 -1.88 -2.24; Mo -0.32 -4.25 0.08; Ti -0.14 -0.06 4.35; Mo -1.97 3.29 -2.23; Mo -3.81 0.74 -2.22; N 3.94 -0.08 2.18; Mo 0.74 -0.59 -4.41; N -0.25 4.03 2.18; N -0.19 1.99 4.22; N 1.91 -0.07 4.29; N -0.06 -4.21 2.24; N -2.20 -0.07 4.28; N -0.10 -2.13 4.35; Ti 3.90 1.98 2.08; Mo -0.17 1.99 -4.43; Mo -1.97 -0.57 -4.43; Ti 1.81 4.03 2.11; Mo 0.81 -4.41 -2.25; Ti 1.86 1.99 4.25; Ti 1.99 -4.18 2.18; Ti -2.28 4.06 2.12; Ti -2.10 -4.19 2.21; Ti -4.20 -2.11 2.20; Ti -2.24 1.99 4.25; Ti 1.94 -2.13 4.33; Mo 3.47 3.26 -2.21; Ti -2.14 -2.12 4.34; Mo -1.99 -4.41 -2.17; Mo -3.93 -3.81 0.09; Mo 2.55 2.00 -4.43; Mo -1.08 -3.15 -4.41; Mo 3.46 -0.57 -4.44; Mo -2.91 2.01 -4.45; Mo 1.64 -3.15 -4.44; Ti 3.94 -0.07 4.29; Ti -0.24 4.03 4.28; N 3.87 4.06 2.17; Mo 4.09 4.41 -0.02; Ti -0.06 -4.20 4.32; N 3.90 1.99 4.26; N 1.81 4.04 4.26; N -4.14 -4.16 2.25; N -2.28 4.04 4.30; N 1.99 -4.18 4.34; N -2.10 -4.19 4.35; N -4.19 -2.13 4.34; Mo -1.07 4.58 -4.42; N -0.14 -0.06 6.46; Mo 1.64 4.57 -4.44; Mo -3.80 -3.14 -4.45; Ti -0.19 1.99 6.43; Ti 1.92 -0.06 6.50; Mo -1.08 0.71 -6.66; Ti -2.20 -0.06 6.44; Ti -0.09 -2.12 6.51; Mo -4.74 -4.47 -2.23; Mo 1.63 0.71 -6.66; Mo -0.18 -1.86 -6.66; N 1.87 1.99 6.43; Ti 3.86 4.05 4.29; N -2.24 1.99 6.43; N 1.95 -2.12 6.51; N -2.15 -2.13 6.49; Ti -4.14 -4.18 4.34; Mo 2.56 -1.86 -6.65; Mo 0.73 3.29 -6.66; Mo -2.89 -1.87 -6.66; N 3.95 -0.06 6.47; N -0.23 4.05 6.44; Mo -1.97 3.28 -6.66; Mo -3.80 0.71 -6.65; N -0.05 -4.19 6.48; Mo 4.39 4.57 -4.45; Ti 3.91 1.99 6.47; Ti 1.83 4.04 6.44; Ti -2.29 4.04 6.49; Ti 2.00 -4.20 6.50; Ti -4.20 -2.12 6.50; Mo 0.72 -4.43 -6.66; Ti -2.10 -4.19 6.52; Mo 3.45 3.29 -6.65; Mo -1.99 -4.44 -6.66; N 3.86 4.04 6.47; Ti -0.13 -0.01 8.57; N -0.18 1.99 8.44; N -2.18 -0.06 8.50; N -4.15 -4.19 6.51; N 1.89 -0.01 8.66; N -0.10 -2.09 8.69; Mo 0.73 -0.60 -8.90; Ti 1.90 2.05 8.61; Ti -2.26 1.93 8.61; Ti -2.11 -2.10 8.61; Ti 1.91 -2.15 8.67; Mo -1.97 -0.58 -8.92; Mo -0.18 1.99 -8.95; Mo -4.73 -4.44 -6.65; Mo 2.54 1.95 -8.86; Ti -0.24 4.00 8.57; Mo 3.45 -0.55 -8.84; Mo -1.09 -3.15 -8.92; Mo -2.90 2.03 -8.85; Mo 1.61 -3.15 -8.86; Ti 3.92 -0.12 8.71; Ti -0.07 -4.21 8.61; N 1.81 4.05 8.50; N 3.91 1.99 8.62; N -2.25 4.00 8.66; N 1.99 -4.19 8.70; N -4.18 -2.12 8.70; N -2.08 -4.21 8.69; Mo -1.09 4.59 -8.90; Mo -3.78 -3.15 -8.86; Mo 1.61 4.57 -8.91; Ti 3.90 4.10 8.71; Ti -4.10 -4.15 8.67; Mo 4.38 4.54 -8.84; Mo -0.18 -1.93 10.90; Mo -1.12 0.71 -11.03; Mo 1.61 0.59 11.01; Mo 2.61 -1.85 -10.94; Mo 0.75 3.27 -11.03; Mo -2.98 -1.86 -11.01; Mo -3.77 0.78 -10.99; Mo -1.98 3.39 11.01; Mo 0.80 -4.45 -11.01; Mo -2.01 -4.38 10.90; Mo 3.40 3.20 -10.99; Mo -4.80 -4.45 -10.94"}, "run_times": ["relaxations with the learned potential PET-MAD, which propose the guest's sites, 3 runs (128 to 150 atoms): 91 to 314 s each on 16 vCPUs (AMD EPYC, Intel Xeon).", "r²SCAN relaxation, 15 runs (128 to 151 atoms): 151 to 992 s each on 8 vCPUs (AMD EPYC, AMD EPYC 9755, Intel Xeon, Intel Xeon 6975P-C).", "r²SCAN single point, with a search for lower electronic states, in the DFT code, 2 runs (128 to 150 atoms): 35 to 75 s each on one H200.", "r²SCAN single point, with a search for lower electronic states, in the DFT code, 9 runs (128 to 151 atoms): 684 to 1,094 s each on 16 vCPUs (AMD EPYC, AMD EPYC 9755, Intel Xeon, Intel Xeon 6975P-C).", "PBEsol stresses of the perfect crystal, for its lattice, in the DFT code (1 atoms): 5 s on 16 vCPUs (AMD EPYC).", "PBEsol single point, with a search for lower electronic states, in the DFT code, 4 runs (128 to 151 atoms): 25 to 50 s each on one H100.", "PBEsol single point, with a search for lower electronic states, in the DFT code (128 atoms): 269 s on 16 vCPUs (AMD EPYC).", "RPBE stresses of the perfect crystal, for its lattice, in the DFT code (1 atoms): 4 s on 16 vCPUs (AMD EPYC).", "RPBE single point, with a search for lower electronic states, in the DFT code, 4 runs (128 to 151 atoms): 22 to 49 s each on one H100.", "RPBE single point, with a search for lower electronic states, in the DFT code (128 atoms): 164 s on 16 vCPUs (AMD EPYC).", "PBEsol single point, with a search for lower electronic states, in the DFT code, 2 runs (150 atoms): 24 to 35 s each on one H200.", "RPBE single point, with a search for lower electronic states, in the DFT code, 2 runs (150 atoms): 24 to 41 s each on one H200.", "r²SCAN relaxation (150 atoms): 21 s on one H200.", "r²SCAN relaxation, 9 runs (150 to 151 atoms): 20 to 35 s each on one H100.", "r²SCAN single point, with a search for lower electronic states, in the DFT code, 3 runs (150 to 151 atoms): 72 to 84 s each on one H100."]}